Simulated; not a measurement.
{"formula": "IrAsS", "space_group": "P2_13", "property": "Raman spectrum", "method": {"name": "harmonic modes at Γ, from force constants, Born charges and Raman tensors by perturbation theory in r²SCAN, with Placzek's formula for a powder's areas at 532 nm and 300 K, off resonance", "program": "The DFT code, with our own scripts for the modes, their symmetries and their areas", "known_error": "In our tests on 40 insulators, half of 110 measured Raman lines were met within 1.4%, and nine in ten within 7%; the line of largest area was the one that is measured strongest in 8 of 10 crystals (whose spectra we took from memory), and no efficiency was set against a measured one."}, "notes": ["Strongest means of largest area. Widths aren't calculated, and a narrow line may stand taller.", "Only a few kinds of bond are examined in naming a mode's motion, so it may also stretch others.", "Polar modes are given at their transverse frequencies, with only the Raman area that is scattered within about 15 cm⁻¹ of those. Their longitudinal and oblique waves scatter at other frequencies, and are left out of the lines, the total and the shares.", "Stability away from Γ wasn't calculated.", "The values leave out spin–orbit coupling.", "The remaining notes are on the crystal's structure and ground state.", "The gap in r²SCAN is typically 20 to 30% too narrow, by our tests."], "caution": "Some of these results are doubtful; see the notes after them.", "values": {"lines_allowed_by_symmetry": 14, "strongest_line_cm-1": 130, "strongest_line_percent_of_area": 33, "strongest_line_efficiency_1e-9_per_cm_per_sr": 820, "total_efficiency_1e-9_per_cm_per_sr": 2500, "lines": [{"frequency_cm-1": 130, "symmetry": "A", "area_percent_of_strongest": 100, "kinetic_energy_and_motion": "Ir 81%, As 15%"}, {"frequency_cm-1": 133, "symmetry": "T", "area_percent_of_strongest": 4, "kinetic_energy_and_motion": "Ir 82%"}, {"frequency_cm-1": 142, "symmetry": "E", "area_percent_of_strongest": 13, "kinetic_energy_and_motion": "Ir 83%"}, {"frequency_cm-1": 173, "symmetry": "T", "area_percent_of_strongest": 23, "kinetic_energy_and_motion": "Ir 97%"}, {"frequency_cm-1": 215, "symmetry": "A", "area_percent_of_strongest": 13, "kinetic_energy_and_motion": "As 77%, Ir 18%"}, {"frequency_cm-1": 228, "symmetry": "T", "area_percent_of_strongest": 12, "kinetic_energy_and_motion": "As 80%"}, {"frequency_cm-1": 259, "symmetry": "E", "area_percent_of_strongest": 45, "kinetic_energy_and_motion": "As 86%"}, {"frequency_cm-1": 266, "symmetry": "T", "area_percent_of_strongest": 2, "kinetic_energy_and_motion": "As 86%"}, {"frequency_cm-1": 278, "symmetry": "T", "area_percent_of_strongest": "<1", "kinetic_energy_and_motion": "As 76%, Ir 21%"}, {"frequency_cm-1": 336, "symmetry": "E", "area_percent_of_strongest": 41, "kinetic_energy_and_motion": "S 96%; stretches Ir–S"}, {"frequency_cm-1": 344, "symmetry": "T", "area_percent_of_strongest": 43, "kinetic_energy_and_motion": "S 92%; stretches Ir–S"}, {"frequency_cm-1": 365, "symmetry": "T", "area_percent_of_strongest": 4, "kinetic_energy_and_motion": "S 93%; stretches Ir–S"}, {"frequency_cm-1": 368, "symmetry": "A", "area_percent_of_strongest": 4, "kinetic_energy_and_motion": "S 91%; stretches As–S"}, {"frequency_cm-1": 393, "symmetry": "T", "area_percent_of_strongest": 4, "kinetic_energy_and_motion": "S 88%; stretches As–S"}], "optical_modes_by_where_symmetry_allows_them": {"Raman": "3A + 3E", "Raman and infrared": "8T"}, "mean_electronic_permittivity": 13.83}, "structure": {"cell": {"a": 5.811}, "sites": [["Ir", "4a", 0.2531, 0.2531, 0.2531], ["As", "4a", 0.6331, 0.6331, 0.6331], ["S", "4a", 0.8628, 0.8628, 0.8628]], "relaxed_in": "r²SCAN", "starting_structure": "a calculated one from the Materials Project"}, "ground_state": {"method": "r²SCAN", "program": "dft", "energy_above_hull_meV_per_atom": 6, "magnetic_order": "none"}, "notes_on_the_results": {"notes": ["In the vibration at 130 cm⁻¹, with the largest move of an atom taken as 0.1 Å, the first-order changes of length include +0.04 Å for Ir–S (2.42 Å long) and −0.04 Å for Ir–As (2.44 Å long).", "With a least direct gap of only 2.37 eV in r²SCAN, the Raman strengths are rough, and in our test a gap of 1.2 eV gave ZnO the wrong strongest line. They grow fast as a gap narrows, so any error in the gap shows in them, and a laser of 2.33 eV that is near the real gap, or above it, gives other strengths, by resonance.", "The remaining notes are on the crystal's structure and ground state.", "The crystal lies 6 meV per atom above another structure of this formula, one built by analogy with a form of IrSbS, in space group Pca2_1."]}, "run_times": {"this_property": ["r²SCAN DFPT Γ-point phonons, permittivity and Born charges with their ground state (12 atoms, 5×5×5 k-mesh, further k-points of its own for the field's response): 44 s on 16 vCPUs (Intel Xeon).", "r²SCAN DFPT Raman tensors and χ⁽²⁾ with their ground state (12 atoms, 4×4×4 k-mesh, further k-points of its own for the field's response): 38 s on 16 vCPUs (AMD EPYC).", "Together these used 22 vCPU-minutes."]}}